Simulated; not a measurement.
{"formula": "AgScS2", "space_group": "P-3m1", "property": "surface energy and band edges", "of": {"face": "(1 0 -1 2)", "termination": "S, with AgSc at 0.27 Å beneath it as cut"}, "method": {"name": "r²SCAN on a slab, with HSE06 for the band edges that are marked so", "program": "dft", "known_error": "In our tests on ten faces, ionisation energies were on average 0.4 eV off in HSE06 and 0.8 in r²SCAN, and up to 1.1 and 1.7 too low (MgO), and seven faces' affinities 0.3 and 0.4 eV off on average, and up to 0.9 and 1.2; the surface energy is untested."}, "notes": ["The slab is bare and stoichiometric. A learned potential (PET-OMat) chose its cut and starting positions, from which r²SCAN relaxed it, with its middle held. A reconstruction may have been missed.", "The remaining notes are on the crystal's structure and ground state.", "r²SCAN puts Cu's and Ag's filled d levels too high, so such a compound's gap is typically 0.6 to 1.1 eV too narrow, and can close."], "values": {"surface_energy_J_per_m2": 0.51, "ionisation_energy_eV": 5.73, "electron_affinity_eV": 4.45, "ionisation_energy_hse06_eV": 6.09, "electron_affinity_hse06_eV": 4.16, "gap_at_face_eV": 1.28, "tensile_surface_stress_averaged_over_directions_N_per_m": 0.0, "outer_atoms_move_out_from_slab_middle_A": {"S": -0.02}}, "structure": {"cell": {"a": 3.718, "c": 6.434}, "sites": [["Ag", "1a", 0, 0, 0], ["Sc", "1b", 0, 0, 0.5], ["S", "2d", "1/3", "2/3", 0.2739]], "relaxed_in": "r²SCAN", "starting_structure": "a calculated one from the Open Quantum Materials Database", "slab": {"atoms": 40, "thickness_A": 22.8, "surface_cell": {"a": 3.72, "b": 9.1, "gamma": 90.0}}}, "ground_state": {"method": "r²SCAN", "program": "dft", "energy_above_hull_meV_per_atom": 0, "magnetic_order": "none"}, "notes_on_the_results": {"notes": ["The cut breaks 11.8 Ag–S (2.78 Å) and 5.9 Sc–S (2.59 Å) bonds per nm², besides 5.9 Ag–Sc (3.22 Å) contacts, for the two new faces together."]}, "run_times": {"this_property": ["The learned potential PET-OMat, first guess at the structure, which DFT may not use (4 atoms): 9 s on 4 vCPUs (AMD EPYC).", "The learned potential PET-OMat, screening and relaxations of candidate slabs, 3 runs (at most 128 atoms): from 55 s (1 face) to 4.2 min (12 faces) on 16 vCPUs (AMD EPYC), summing to 6.3 min.", "r²SCAN relaxation in a fixed cell, 5 runs (cell with vacuum): from 20 s (28 atoms, 10 k-points, 7 steps) to 45 s (56 atoms, 9 k-points, 5 steps) on 16 vCPUs (AMD EPYC), summing to 2.6 min.", "r²SCAN single point, 5 runs (cell with vacuum): from 14 s (28 atoms, 18 k-points) to 21 s (40 atoms, 18 k-points) on 16 vCPUs (AMD EPYC), summing to 92 s.", "r²SCAN single point, 5 runs: from 7 s (4 atoms, 198 k-points) to 20 s (40 atoms, 4 k-points, cell with vacuum) on 4 vCPUs (AMD EPYC), summing to 62 s.", "r²SCAN single point with band energies, 2 runs (cell with vacuum): 29 s (40 atoms, 18 k-points, bands at 21 k-points) and 47 s (56 atoms, 9 k-points, bands at 20 k-points) on 16 vCPUs (AMD EPYC).", "r²SCAN single point with band energies, 2 runs (4 atoms, bands at 1 k-point): 4 s (144 k-points) and 5 s (243 k-points) on 4 vCPUs (AMD EPYC).", "HSE06 single point with band energies (4 atoms, 243 k-points, bands at 3 k-points): 15 s on 16 vCPUs (AMD EPYC).", "HSE06 single point, 2 runs (cell with vacuum): 44 s (28 atoms, 8 k-points) and 61 s (40 atoms, 4 k-points) on 16 vCPUs (AMD EPYC).", "Together these used 3.7 vCPU-hours.", "These runs were for 3 cuts of its faces together."]}}